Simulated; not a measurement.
{"subject": "A step of wet etching: the Ti–O bond of Ti(OH)₃–OTi(OH)₃, attacked in water by HF with H₃O⁺, with 3 further water molecules", "context": "The cluster is a free molecule that stands for one site of TiO₂, with no lattice to hold it. A metal starts with at most four neighbours here, fewer than it has in many solids, and so may react far more easily than its film. Its levels include its uptake of water, which is taken to be fast, so they aren't like for like with a nonmetal's. It can take up only the case's own few waters, which it shares with any second metal, so it may still have too few. The etchant is met in acidified HF. Clusters and etchants are crossed systematically, so this needn't be a workable etch, and one step's rate isn't a film's etch rate.", "cluster_smiles": "[OH][Ti]([OH])([OH])[O:2][Ti:1]([OH])([OH])[OH]", "etchant_smiles": "[FH:3].[OH3+]", "numbered_atoms": "1 is the centre, 2 leaves it, and 3 or an atom like it attacks. Protons on N, O, S and halogens are free to move, so the names are of the starting forms.", "total_charge": 1, "method": {"search": "A learned potential (OrbMol-v2), with a correction for the solvent that we fitted to DFT, searched at random for the complexes, intermediates and saddles, with protons passing directly or by way of the other molecules. It kept only paths on which the named etchant breaks the named bond, though a water may bind the centre too, and which leave the cluster's other bonds whole. So an attack by another of the molecules, on another bond or on a capping group may be faster. It also left out structures with a further bridge to a metal, which can be much lower. Most of that search ran on a quicker network that we taught to copy the potential, which then refined the lowest. A second search tried more of the waters on each metal, and other ways of sharing them and their protons, at the minima and saddles of the likelier paths, and a third did so again at those that then seemed to decide the barrier. DFT converged those that seemed clearly lower, and ωB97M-V chose among them. B3LYP-D4 binds each of a metal's ligands about 10 kJ/mol more weakly than ωB97M-V. That, and its liking for H₃O⁺, were then allowed for in choosing those forms, the paths and the side wells. All structures are closed shells, so no path by way of radicals, or of the solid's own electrons and holes, was searched.", "structures_and_vibrations": "B3LYP-D4 in PySCF, in a C-PCM continuum of water with SMD's radii (but at least 2 Å for metals), then converged the lowest candidates, followed each saddle downhill to both its ends by relaxations in short steps, and gave the vibrations, by differences of its forces. Its basis is def2-SVP on H to F, and def2-TZVP on heavier atoms without the main groups' f functions, with diffuse functions on N, chalcogens and halogens. Every structure, vibration and energy here is from DFT or beyond. ", "energies": "Final energies are single points by PySCF, in the def2-TZVPD basis with density fitting, in SMD's continuum of water at 25 °C, with SMD18's radii for Br and I and at least 2 Å for each metal. Elements past Kr have def2's scalar-relativistic core potentials, and there is no other relativity, no spin–orbit coupling and no counterpoise correction. The second continuum is C-PCM, with 1.2 times the van der Waals radii (1.32 Å for H, and at least 2.4 Å for metals) and no surface tensions. The values in a vacuum are on the same structures. There most ions with two or more negative charges don't bind their last electrons, which only the basis holds in. CCSD(T) is a composite estimate of its basis limit in a vacuum, with ωB97M-V's solvation energy added: Hartree–Fock in quadruple zeta, MP2's correlation extrapolated from triple and quadruple zeta (both by PySCF), and Psi4's DLPNO-CCSD(T) less its local MP2 in triple zeta, with its normal cut-offs, but for a tight one on pairs and looser ones on triples. The bases are jun-cc-pV(n+d)Z for H, B to F and Al to Cl, cc-pwCVnZ for the d block, and aug-cc-pwCVnZ less its highest diffuse shell for the heavier p block, with core potentials from Cu on. The d block's outer cores and the heavier p block's d shells are correlated, and other cores are frozen. On 14 small reactions of ours, the local approximation was 0.014 eV (0.6% of their mean size) from canonical CCSD(T) on average, and at most 0.04 eV (3%), and bound every complex a little too weakly.", "charges_and_bond_orders": "Charges, Wiberg's bond orders (both in intrinsic atomic orbitals) and frontier levels are ωB97M-V's in SMD. Atoms are numbered by their lines in that point's own structure, and angles are in degrees.", "free_energies": "A free energy adds to each method's energy the zero-point and thermal terms of a rigid rotor and harmonic oscillator, with Grimme's free-rotor entropy for soft modes, at 1 mol/L. Each state is the lowest arrangement that was found for it, with no symmetry number or entropy of conformers, so values are for one bond. Changes of conformer and of hydrogen bonds, the moves of protons away from an intermediate's centre or within the reactants' and products' complexes, and a metal's uptake of water are all taken to be fast.", "barriers_and_rates": "The barrier is the largest rise in free energy along the path, from the separate reactants, their complex, or any intermediate that is reached before that rise's top. B3LYP-D4, with estimated thermal terms, judges which minima off the path are so reached. But where such a minimum seemed deep enough to raise the barrier, and its way in lay within about 30 kJ/mol of that top, ωB97M-V at 25 °C settles it for all methods. Every method's barrier is along the path that is lowest by ωB97M-V, which needn't be its own lowest. Rates are Eyring's, with no tunnelling or recrossing. The continuum is that of pure water at 25 °C at every temperature, which is a rough stand-in for a hot or concentrated bath, and its own entropy is counted in the energy. Bringing molecules together costs a gas's entropy here, so a barrier from the separate reactants probably grows too fast with temperature, by roughly 15 kJ/mol in 100 K, and these rates give no reliable activation energy."}, "known_errors": "These calculations missed their check against measurements, in every method. On 31 measured rates of molecules in water, ωB97M-V's barriers are 13 kJ/mol (17%) off on average, which is over a hundredfold in rate. It orders 49 of 53 clearly different pairs of molecules' rates rightly, but its differences are about as far off as the measured ones are large. Against 19 etch rates of Si, Ge and their compounds, each taken as one site's barrier, it's 27 kJ/mol (30%) off, and orders only 16 of 21 clear pairs rightly, so it doesn't predict selectivities. Its 22 activation energies are 30 kJ/mol (51%) too low on average. No molecule tested an oxidation, fluoride's attack on Si, or any bond of Si or Ge but Si–O, and nothing tested HfO₂, ZrO₂, a low-k film or any III–V compound but AlN. For metals, ωB97M-V's barriers are 15 kJ/mol (29%) too low on average for eight exchanges on dissolved Al and Ga. Against nine etch rates of metals' oxides they are 44 (54%) too low, and order only 8 of 14 clear pairs rightly. In our own tests, three new searches in place of the one, with an earlier and less thorough way of following them up, moved 102 barriers by 4 kJ/mol (6%) on average, 13 of them by over 10, and by at most 26. Converging and vibrating the structures again in a triple-zeta basis on every atom moved 21 smaller cases' barriers by 1.2 kJ/mol (1.4%) on average, and by at most 4. The forces leave out the grid's response. Adding it, on a finer grid, moved 34 structures' free energies by 0.3 kJ/mol on average (0.4% of a typical barrier), and by at most 3.", "separate_reactants": {"about": "The zero of every level is the cluster alone at 1 mol/L, and the etchant together with its waters at 1 mol/L, each in the continuum. That leaves out the coming together of HF and H₃O⁺ from a dilute bath, whose free energy is +21 kJ/mol by ωB97M-V at 1 mol/L, from three waters round each. Its metal has taken up no more water there, so the other levels include any that it then binds.", "cluster": {"centre": "Ti6", "centre's_charge": 1.53, "centre's_neighbours": [{"atoms": "Ti6–O5", "group": "O(Ti), which leaves", "length_ang": 1.803, "bond_order": 0.99, "charge": -0.75, "hydrogen_bonds_accepted": 0}, {"atoms": "Ti6–O7", "group": "OH", "length_ang": 1.813, "bond_order": 0.99, "charge": -0.79, "hydrogen_bonds_accepted": 0, "angle_from_the_leaving_atom": 113}, {"atoms": "Ti6–O8", "group": "OH", "length_ang": 1.843, "bond_order": 0.87, "charge": -0.8, "hydrogen_bonds_accepted": 1, "angle_from_the_leaving_atom": 102}, {"atoms": "Ti6–O9", "group": "OH", "length_ang": 1.822, "bond_order": 0.96, "charge": -0.8, "hydrogen_bonds_accepted": 0, "angle_from_the_leaving_atom": 112}], "highest_filled_eV": -11.124, "lowest_empty_eV": 0.459}, "etchant_with_its_waters": {"molecules": "HF + H₃O⁺ + 3 H₂O", "highest_filled_eV": -12.274, "imaginary_modes_counted_as_real_per_cm": ["30i"]}}, "mechanism": "binding first: the metal takes a new group, beside its waters or in place of one, and the bond breaks afterwards", "lowest_path_found": [{"point": "the reactants' complex", "molecules": "Ti₂H₁₆O₁₁²⁺ + F⁻", "free_energy_at_25_C_kJ_per_mol": {"ωB97M-V": -46.8, "PBE0-D3(BJ)": -17.6, "r²SCAN-D4": -36.4, "LC-ωPBE-D3(BJ)": -35.0, "ωB97M-V in C-PCM": -57.4}, "energy_without_thermal_terms_by_ωB97M-V_kJ_per_mol": -135.7, "centre": "Ti6", "centre's_charge": 1.49, "centre's_neighbours": [{"atoms": "Ti6–O5", "group": "O(Ti), which leaves", "length_ang": 1.814, "bond_order": 0.96, "charge": -0.68, "hydrogen_bonds_accepted": 0}, {"atoms": "Ti6–O7", "group": "OH₂", "length_ang": 2.215, "bond_order": 0.26, "charge": -0.71, "hydrogen_bonds_accepted": 0, "angle_from_the_leaving_atom": 161}, {"atoms": "Ti6–O8", "group": "OH", "length_ang": 1.826, "bond_order": 1.01, "charge": -0.76, "hydrogen_bonds_accepted": 0, "angle_from_the_leaving_atom": 104}, {"atoms": "Ti6–O9", "group": "OH₂", "length_ang": 2.144, "bond_order": 0.32, "charge": -0.73, "hydrogen_bonds_accepted": 0, "angle_from_the_leaving_atom": 87}, {"atoms": "Ti6–O11", "group": "OH", "length_ang": 1.825, "bond_order": 1.01, "charge": -0.76, "hydrogen_bonds_accepted": 0, "angle_from_the_leaving_atom": 101}, {"atoms": "Ti6–O12", "group": "OH₂", "length_ang": 2.201, "bond_order": 0.27, "charge": -0.72, "hydrogen_bonds_accepted": 0, "angle_from_the_leaving_atom": 90}]}, {"point": "saddle 1", "what": "Between the two ends of its descents, Ti6–F10 forms and H21 moves from F10 to O3.", "unstable_mode_per_cm": "235i", "that_mode_mostly_changes": ["O3–H21", "F10–H21", "Ti6–F10"], "free_energy_at_25_C_kJ_per_mol": {"ωB97M-V": -33.2, "PBE0-D3(BJ)": -8.6, "r²SCAN-D4": -31.4, "LC-ωPBE-D3(BJ)": -21.7, "ωB97M-V in C-PCM": -45.4}, "energy_without_thermal_terms_by_ωB97M-V_kJ_per_mol": -115.8, "centre": "Ti6", "centre's_charge": 1.5, "centre's_neighbours": [{"atoms": "Ti6–O5", "group": "O(Ti), which leaves", "length_ang": 1.889, "bond_order": 0.75, "charge": -0.66, "hydrogen_bonds_accepted": 0}, {"atoms": "Ti6–O7", "group": "OH", "length_ang": 1.83, "bond_order": 0.99, "charge": -0.77, "hydrogen_bonds_accepted": 0, "angle_from_the_leaving_atom": 99}, {"atoms": "Ti6–O8", "group": "OH", "length_ang": 1.837, "bond_order": 0.95, "charge": -0.75, "hydrogen_bonds_accepted": 1, "angle_from_the_leaving_atom": 98}, {"atoms": "Ti6–O9", "group": "OH", "length_ang": 1.896, "bond_order": 0.77, "charge": -0.79, "hydrogen_bonds_accepted": 1, "angle_from_the_leaving_atom": 94}, {"atoms": "Ti6–F10", "group": "FH", "length_ang": 2.551, "bond_order": 0.12, "charge": -0.61, "hydrogen_bonds_accepted": 0, "angle_from_the_leaving_atom": 80}, {"atoms": "Ti6–O14", "group": "OH₂", "length_ang": 2.236, "bond_order": 0.27, "charge": -0.71, "hydrogen_bonds_accepted": 0, "angle_from_the_leaving_atom": 163}], "other_changing_bonds": [{"atoms": "O3–H21", "length_ang": 1.231, "bond_order": 0.4}, {"atoms": "F10–H21", "length_ang": 1.121, "bond_order": 0.42}]}, {"point": "intermediate 1", "what": "an intermediate with the bond whole, and a new group other than water on the metal", "molecules": "Ti₂H₁₄O₁₀F⁺ + H₂O", "free_energy_at_25_C_kJ_per_mol": {"ωB97M-V": -88.8, "PBE0-D3(BJ)": -58.6, "r²SCAN-D4": -77.8, "LC-ωPBE-D3(BJ)": -76.2, "ωB97M-V in C-PCM": -107.6}, "energy_without_thermal_terms_by_ωB97M-V_kJ_per_mol": -177.2, "centre": "Ti6", "centre's_charge": 1.5, "centre's_neighbours": [{"atoms": "Ti6–O5", "group": "O(Ti), which leaves", "length_ang": 1.735, "bond_order": 1.33, "charge": -0.68, "hydrogen_bonds_accepted": 0}, {"atoms": "Ti6–O7", "group": "OH", "length_ang": 1.867, "bond_order": 0.86, "charge": -0.78, "hydrogen_bonds_accepted": 1, "angle_from_the_leaving_atom": 96}, {"atoms": "Ti6–O8", "group": "OH₂", "length_ang": 2.239, "bond_order": 0.23, "charge": -0.72, "hydrogen_bonds_accepted": 0, "angle_from_the_leaving_atom": 168}, {"atoms": "Ti6–O9", "group": "OH₂", "length_ang": 2.15, "bond_order": 0.32, "charge": -0.73, "hydrogen_bonds_accepted": 0, "angle_from_the_leaving_atom": 92}, {"atoms": "Ti6–F10", "group": "F", "length_ang": 1.834, "bond_order": 0.73, "charge": -0.54, "hydrogen_bonds_accepted": 0, "angle_from_the_leaving_atom": 104}, {"atoms": "Ti6–O12", "group": "OH₂", "length_ang": 2.123, "bond_order": 0.34, "charge": -0.72, "hydrogen_bonds_accepted": 0, "angle_from_the_leaving_atom": 92}], "imaginary_modes_counted_as_real_per_cm": ["45i"]}, {"point": "held point 1", "what": "No lower saddle was found for this part, in which Ti6–O5 breaks. In its place this is the structure relaxed with O5–Ti6 held apart, from which DFT falls to the bonded side when it's let go.", "force_left_on_that_bond_eV_per_ang": 0.05, "free_energy_at_25_C_kJ_per_mol": {"ωB97M-V": -33.7, "PBE0-D3(BJ)": -4.1, "r²SCAN-D4": -12.1, "LC-ωPBE-D3(BJ)": -34.0, "ωB97M-V in C-PCM": -26.2}, "energy_without_thermal_terms_by_ωB97M-V_kJ_per_mol": -125.7, "centre": "Ti6", "centre's_charge": 1.45, "centre's_neighbours": [{"atoms": "Ti6–O5", "group": "O(Ti), which leaves", "length_ang": 3.638, "bond_order": 0, "charge": -0.62, "hydrogen_bonds_accepted": 0}, {"atoms": "Ti6–O7", "group": "OH₂", "length_ang": 2.126, "bond_order": 0.33, "charge": -0.73, "hydrogen_bonds_accepted": 0, "angle_from_the_leaving_atom": 70}, {"atoms": "Ti6–O9", "group": "O", "length_ang": 1.645, "bond_order": 1.9, "charge": -0.71, "hydrogen_bonds_accepted": 0, "angle_from_the_leaving_atom": 177}, {"atoms": "Ti6–F10", "group": "F", "length_ang": 1.867, "bond_order": 0.64, "charge": -0.6, "hydrogen_bonds_accepted": 0, "angle_from_the_leaving_atom": 75}, {"atoms": "Ti6–O11", "group": "OH₂", "length_ang": 2.119, "bond_order": 0.34, "charge": -0.72, "hydrogen_bonds_accepted": 0, "angle_from_the_leaving_atom": 79}, {"atoms": "Ti6–O14", "group": "OH", "length_ang": 1.917, "bond_order": 0.69, "charge": -0.81, "hydrogen_bonds_accepted": 1, "angle_from_the_leaving_atom": 74}]}, {"point": "the products' complex", "molecules": "TiH₈O₆ + TiH₈O₅F⁺", "free_energy_at_25_C_kJ_per_mol": {"ωB97M-V": -51.4, "PBE0-D3(BJ)": -20.3, "r²SCAN-D4": -42.9, "LC-ωPBE-D3(BJ)": -38.5, "ωB97M-V in C-PCM": -66.1}, "energy_without_thermal_terms_by_ωB97M-V_kJ_per_mol": -133.0, "centre": "Ti6", "centre's_charge": 1.54, "centre's_neighbours": [{"atoms": "Ti6–O5", "group": "OH(Ti), which leaves", "length_ang": 6.434, "bond_order": 0, "charge": -0.76, "hydrogen_bonds_accepted": 0}, {"atoms": "Ti6–O3", "group": "OH₂", "length_ang": 2.138, "bond_order": 0.33, "charge": -0.72, "hydrogen_bonds_accepted": 0}, {"atoms": "Ti6–O9", "group": "OH₂", "length_ang": 2.111, "bond_order": 0.36, "charge": -0.71, "hydrogen_bonds_accepted": 0}, {"atoms": "Ti6–F10", "group": "F", "length_ang": 1.835, "bond_order": 0.73, "charge": -0.54, "hydrogen_bonds_accepted": 0}, {"atoms": "Ti6–O11", "group": "OH", "length_ang": 1.813, "bond_order": 1.05, "charge": -0.74, "hydrogen_bonds_accepted": 0}, {"atoms": "Ti6–O12", "group": "OH₂", "length_ang": 2.143, "bond_order": 0.33, "charge": -0.72, "hydrogen_bonds_accepted": 0}, {"atoms": "Ti6–O14", "group": "OH", "length_ang": 1.812, "bond_order": 1.06, "charge": -0.73, "hydrogen_bonds_accepted": 0}]}], "barrier": {"at_25_C_kJ_per_mol": {"ωB97M-V": 55.2, "PBE0-D3(BJ)": 54.5, "r²SCAN-D4": 65.6, "LC-ωPBE-D3(BJ)": 42.1, "ωB97M-V in C-PCM": 81.4}, "range_over_the_methods_kJ_per_mol": 39.3, "that_range_as_percent_of_ωB97M-V's_barrier": 71, "by_ωB97M-V_it_runs": "from intermediate 1 to held point 1", "its_parts_by_ωB97M-V_kJ_per_mol": {"energy_in_a_vacuum": 219.9, "the_continuum": -168.4, "zero_point_energy": 3.6, "thermal_enthalpy": -1.6, "minus_T_times_entropy": 1.7}, "the_same_rise_by_the_structures'_B3LYP-D4_kJ_per_mol": 38.1}, "rates": [{"celsius": 25, "barrier_by_ωB97M-V_kJ_per_mol": 55.2, "log10_of_the_rate_per_second_with_1_mol_per_L_of_etchant_with_its_parts_together": {"ωB97M-V": 3.1, "PBE0-D3(BJ)": 3.3, "r²SCAN-D4": 1.3, "LC-ωPBE-D3(BJ)": 5.4, "ωB97M-V in C-PCM": -1.5}}, {"celsius": 80, "barrier_by_ωB97M-V_kJ_per_mol": 55.7, "log10_of_the_rate_per_second_with_1_mol_per_L_of_etchant_with_its_parts_together": {"ωB97M-V": 4.6, "PBE0-D3(BJ)": 4.7, "r²SCAN-D4": 3.1, "LC-ωPBE-D3(BJ)": 6.5, "ωB97M-V in C-PCM": 0.7}}], "another_path": {"mechanism": "binding first: the metal takes a new group, beside its waters or in place of one, and the bond breaks afterwards", "points": ["the reactants' complex", "saddle 1", "intermediate 1", {"point": "saddle 2", "what": "Between the two ends of its descents, H24 moves from O11 to O5.", "unstable_mode_per_cm": "632i", "that_mode_mostly_changes": ["O11–H24", "O5–H24"], "free_energy_at_25_C_kJ_per_mol": {"ωB97M-V": -37.2, "PBE0-D3(BJ)": -21.9, "r²SCAN-D4": -29.3, "LC-ωPBE-D3(BJ)": -35.6, "ωB97M-V in C-PCM": -36.2}, "energy_without_thermal_terms_by_ωB97M-V_kJ_per_mol": -112.5, "centre": "Ti6", "centre's_charge": 1.46, "centre's_neighbours": [{"atoms": "Ti6–O5", "group": "OH(Ti), which leaves", "length_ang": 2.01, "bond_order": 0.5, "charge": -0.77, "hydrogen_bonds_accepted": 0}, {"atoms": "Ti6–O7", "group": "O", "length_ang": 1.648, "bond_order": 1.87, "charge": -0.65, "hydrogen_bonds_accepted": 1, "angle_from_the_leaving_atom": 102}, {"atoms": "Ti6–O8", "group": "OH₂", "length_ang": 2.15, "bond_order": 0.31, "charge": -0.73, "hydrogen_bonds_accepted": 0, "angle_from_the_leaving_atom": 86}, {"atoms": "Ti6–O9", "group": "OH₂", "length_ang": 2.144, "bond_order": 0.33, "charge": -0.69, "hydrogen_bonds_accepted": 0, "angle_from_the_leaving_atom": 161}, {"atoms": "Ti6–F10", "group": "F", "length_ang": 1.843, "bond_order": 0.7, "charge": -0.55, "hydrogen_bonds_accepted": 0, "angle_from_the_leaving_atom": 95}, {"atoms": "Ti6–O12", "group": "OH₂", "length_ang": 2.521, "bond_order": 0.13, "charge": -0.77, "hydrogen_bonds_accepted": 0, "angle_from_the_leaving_atom": 88}], "other_changing_bonds": [{"atoms": "O5–H24", "length_ang": 1.163, "bond_order": 0.46}, {"atoms": "O11–H24", "length_ang": 1.27, "bond_order": 0.36}]}, {"point": "intermediate 2", "what": "an intermediate with the bond whole, and a new group other than water on the metal", "molecules": "Ti₂H₁₄O₁₀F⁺ + H₂O", "free_energy_at_25_C_kJ_per_mol": {"ωB97M-V": -68.6, "PBE0-D3(BJ)": -34.1, "r²SCAN-D4": -50.4, "LC-ωPBE-D3(BJ)": -59.2, "ωB97M-V in C-PCM": -81.2}, "energy_without_thermal_terms_by_ωB97M-V_kJ_per_mol": -158.7, "centre": "Ti6", "centre's_charge": 1.55, "centre's_neighbours": [{"atoms": "Ti6–O5", "group": "OH(Ti), which leaves", "length_ang": 2.052, "bond_order": 0.43, "charge": -0.79, "hydrogen_bonds_accepted": 0}, {"atoms": "Ti6–O9", "group": "OH", "length_ang": 1.806, "bond_order": 1.08, "charge": -0.72, "hydrogen_bonds_accepted": 0, "angle_from_the_leaving_atom": 165}, {"atoms": "Ti6–F10", "group": "F", "length_ang": 1.82, "bond_order": 0.77, "charge": -0.51, "hydrogen_bonds_accepted": 0, "angle_from_the_leaving_atom": 90}, {"atoms": "Ti6–O11", "group": "OH₂", "length_ang": 2.165, "bond_order": 0.32, "charge": -0.72, "hydrogen_bonds_accepted": 0, "angle_from_the_leaving_atom": 84}, {"atoms": "Ti6–O12", "group": "OH₂", "length_ang": 2.161, "bond_order": 0.32, "charge": -0.72, "hydrogen_bonds_accepted": 0, "angle_from_the_leaving_atom": 79}, {"atoms": "Ti6–O14", "group": "OH", "length_ang": 1.859, "bond_order": 0.88, "charge": -0.76, "hydrogen_bonds_accepted": 1, "angle_from_the_leaving_atom": 88}]}, {"point": "saddle 3", "what": "Between the two ends of its descents, Ti6–O5 breaks.", "unstable_mode_per_cm": "40i", "that_mode_mostly_changes": ["O5–Ti6"], "free_energy_at_25_C_kJ_per_mol": {"ωB97M-V": -31.6, "PBE0-D3(BJ)": -3.8, "r²SCAN-D4": -15.6, "LC-ωPBE-D3(BJ)": -24.3, "ωB97M-V in C-PCM": -35.8}, "energy_without_thermal_terms_by_ωB97M-V_kJ_per_mol": -125.2, "centre": "Ti6", "centre's_charge": 1.44, "centre's_neighbours": [{"atoms": "Ti6–O5", "group": "OH(Ti), which leaves", "length_ang": 3.142, "bond_order": 0, "charge": -0.74, "hydrogen_bonds_accepted": 1}, {"atoms": "Ti6–O7", "group": "OH₂", "length_ang": 2.158, "bond_order": 0.3, "charge": -0.72, "hydrogen_bonds_accepted": 0, "angle_from_the_leaving_atom": 56}, {"atoms": "Ti6–O9", "group": "O", "length_ang": 1.645, "bond_order": 1.91, "charge": -0.7, "hydrogen_bonds_accepted": 0, "angle_from_the_leaving_atom": 165}, {"atoms": "Ti6–F10", "group": "F", "length_ang": 1.866, "bond_order": 0.64, "charge": -0.6, "hydrogen_bonds_accepted": 0, "angle_from_the_leaving_atom": 77}, {"atoms": "Ti6–O11", "group": "OH₂", "length_ang": 2.135, "bond_order": 0.33, "charge": -0.72, "hydrogen_bonds_accepted": 0, "angle_from_the_leaving_atom": 79}, {"atoms": "Ti6–O14", "group": "OH", "length_ang": 1.906, "bond_order": 0.72, "charge": -0.82, "hydrogen_bonds_accepted": 1, "angle_from_the_leaving_atom": 84}]}, "the products' complex"], "barrier_at_25_C_kJ_per_mol": {"ωB97M-V": 57.3, "PBE0-D3(BJ)": 54.8, "r²SCAN-D4": 62.1, "LC-ωPBE-D3(BJ)": 51.8, "ωB97M-V in C-PCM": 71.8}}, "net_reaction": {"about": "That bond's reaction with the neutral reagent, between separate molecules in the continuum with no explicit water, each at 1 mol/L but for water, which is pure. Against eight measured equilibria, ωB97M-V's net reactions are 28 kJ/mol (109%) too favourable for the four in which HF replaces a borate's OH, and 6 (47%) off on average for the rest. Against the NBS tables (Wagman et al., J. Phys. Chem. Ref. Data 11, Suppl. 2, 1982), ωB97M-V in SMD hydrates a lone HF 14 kJ/mol (43%) too weakly, and a water 4 kJ/mol (16%) too strongly, which by itself makes the side with HF too high.", "smiles": "F + [OH][Ti]([OH])([OH])[O][Ti]([OH])([OH])[OH] >> [OH][Ti]([OH])([OH])[F] + [OH][Ti]([OH])([OH])[OH]", "free_energy_at_25_C_kJ_per_mol": {"ωB97M-V": -37.7, "PBE0-D3(BJ)": -33.2, "r²SCAN-D4": -36.6, "LC-ωPBE-D3(BJ)": -39.4, "CCSD(T)": -19.1, "ωB97M-V in C-PCM": -35.1}, "energy_without_thermal_terms_by_ωB97M-V_kJ_per_mol": -18.0}, "starts_in_the_search": 10978, "doubts": ["Some of these results are doubtful; see the notes after them."], "series": ["M(OH)₃–OM(OH)₃, in which what changes is the element M", "Ti(OH)₃–OTi(OH)₃ with each etchant"], "structures_ang": {"the separate cluster": ["O -1.790 0.089 1.139", "Ti -1.067 1.429 0.166", "O -0.587 2.858 1.194", "O -2.197 2.038 -1.131", "O 0.405 0.627 -0.563", "Ti 1.207 -0.985 -0.468", "O 2.856 -0.917 0.282", "O 0.030 -1.947 0.574", "O 1.415 -1.752 -2.107", "H -1.312 -0.775 1.121", "H -0.229 2.789 2.094", "H -2.827 1.477 -1.610", "H 3.134 -0.312 0.989", "H 0.258 -2.747 1.076", "H 0.703 -1.872 -2.757"], "the reactants' complex": ["O 2.782 -1.615 0.988", "Ti 1.194 -0.759 1.211", "O -0.902 -0.152 1.662", "O 1.726 0.736 2.112", "O 0.874 -0.158 -0.467", "Ti 0.188 1.006 -1.678", "O -1.265 2.236 -2.809", "O 0.781 0.389 -3.290", "O -1.534 -0.268 -1.768", "F -2.195 -1.727 0.197", "O 1.323 2.423 -1.498", "O -1.044 1.906 -0.091", "O 0.122 -2.585 0.766", "O 0.915 -1.677 3.210", "H 3.038 -2.133 0.209", "H -1.569 -0.743 1.184", "H 1.144 1.451 2.412", "H -1.684 2.965 -2.323", "H 0.389 -0.361 -3.764", "H -1.821 -0.852 -0.994", "H -1.147 -0.130 2.601", "H -1.079 1.286 0.679", "H 1.572 -1.424 3.878", "H -0.917 2.624 -3.629", "H 0.542 -3.110 0.067", "H -0.696 2.743 0.254", "H -0.823 -2.406 0.470", "H -2.335 0.121 -2.150", "H 1.552 2.861 -0.664", "H 0.870 -2.646 3.226"], "saddle 1": ["O 1.501 0.222 2.236", "Ti -0.490 0.454 1.576", "O -2.330 0.134 0.967", "O -0.629 2.028 2.477", "O -0.046 0.940 -0.059", "Ti 0.026 0.389 -1.864", "O -0.653 1.901 -2.641", "O 1.838 0.555 -2.116", "O -0.015 -1.462 -1.456", "F -2.451 0.021 -1.376", "O -1.058 -0.524 3.457", "O -0.145 -1.603 1.133", "O 3.078 -0.334 0.225", "O -0.507 -0.456 -3.865", "H 2.153 0.030 1.486", "H -2.935 -0.439 1.462", "H -0.672 2.148 3.439", "H -1.376 1.986 -3.280", "H 2.218 1.383 -2.456", "H -0.607 -2.098 -1.883", "H -2.454 0.045 -0.255", "H 0.634 -2.030 1.522", "H -1.630 -0.032 4.069", "H -1.406 -1.430 3.426", "H 1.855 0.977 2.732", "H -0.061 -1.687 0.127", "H 3.970 0.043 0.278", "H 2.698 0.008 -0.619", "H -0.405 0.133 -4.630", "H -0.097 -1.301 -4.113"], "intermediate 1": ["O 1.306 1.594 -0.721", "Ti -0.547 1.745 -0.425", "O -0.885 3.291 -1.337", "O -0.472 2.377 1.324", "O -0.779 -0.085 0.194", "Ti -0.096 -1.675 0.076", "O -0.192 -1.797 -1.785", "O 1.157 -3.530 0.126", "O 1.893 -0.898 -0.177", "F -1.470 -2.800 0.536", "O 0.898 0.757 3.025", "O 0.480 -1.660 2.120", "O -2.763 1.590 -0.374", "O -0.856 0.731 -2.389", "H 1.664 1.883 -1.576", "H -1.592 3.530 -1.956", "H 0.385 1.384 2.453", "H 1.805 0.082 -0.399", "H 1.952 -3.552 -0.431", "H 2.471 -0.950 0.600", "H 0.284 -2.470 -2.296", "H 1.197 -2.248 2.405", "H -0.454 3.331 1.501", "H 0.570 0.899 3.925", "H 0.660 -0.745 2.510", "H 0.695 -4.369 -0.037", "H -3.257 1.999 -1.103", "H -3.094 0.680 -0.301", "H -0.577 -0.223 -2.352", "H -0.382 1.128 -3.135"], "held point 1": ["O -1.493 -2.033 -1.831", "Ti 0.087 -0.705 -1.209", "O 1.983 -0.044 -0.819", "O -0.382 -1.136 0.593", "O -0.609 0.761 -1.394", "Ti 0.510 2.633 1.518", "O -1.602 2.400 1.587", "O 1.295 -2.875 -1.258", "O 0.949 3.457 2.872", "F 0.087 3.937 0.251", "O 0.352 0.688 2.343", "O -2.738 0.049 1.267", "O 0.633 -1.016 -3.259", "O 2.096 2.023 0.630", "H -1.815 -1.946 -2.744", "H 2.067 0.804 -0.227", "H -0.160 -2.028 0.907", "H -2.100 3.026 1.038", "H 1.912 -3.013 -0.522", "H -3.092 -0.319 2.091", "H 2.945 2.084 1.093", "H -0.245 0.597 3.102", "H 0.098 -0.040 1.695", "H -2.053 1.502 1.492", "H -1.953 -0.509 1.043", "H 2.655 -0.681 -0.527", "H 0.854 -0.241 -3.801", "H 0.692 -3.635 -1.227", "H 1.307 -1.693 -3.441", "H -2.282 -2.046 -1.263"], "the products' complex": ["O -2.442 -2.597 0.578", "Ti -0.503 -1.349 1.060", "O -0.667 1.157 -1.790", "O -1.794 -0.844 2.981", "O -0.132 -2.842 2.056", "Ti 1.294 1.994 -1.941", "O -1.584 0.035 0.381", "O 0.226 -1.862 -0.583", "O 1.171 1.940 0.166", "F 1.015 1.649 -3.721", "O 0.678 3.696 -1.834", "O 1.825 -0.059 -1.635", "O 0.860 -0.202 1.629", "O 3.074 2.327 -2.008", "H -2.679 -3.257 1.248", "H -3.248 -2.078 0.428", "H -1.976 0.105 3.076", "H -2.527 0.179 0.547", "H 0.622 2.618 0.589", "H 1.192 -0.738 -1.249", "H -0.714 -3.366 2.626", "H -0.204 3.988 -1.554", "H -1.365 -1.108 3.810", "H 1.079 1.098 0.713", "H 2.692 -0.228 -1.236", "H -0.947 0.594 -2.528", "H 1.668 -0.557 2.033", "H 0.616 -2.746 -0.682", "H -1.027 0.739 -0.946", "H 3.798 1.715 -2.214"], "saddle 2": ["O 0.221 3.047 0.113", "Ti -1.297 2.045 0.342", "O -2.678 2.727 -0.569", "O -1.648 1.959 2.133", "O -0.870 0.343 -0.239", "Ti -0.607 -1.448 0.632", "O -0.762 -2.484 -0.640", "O 1.497 -1.054 0.431", "O 0.073 -2.960 1.993", "F -2.258 -1.458 1.453", "O 0.239 0.420 -2.400", "O -0.039 -0.221 2.760", "O 2.192 1.270 -0.679", "O 0.491 -2.146 -3.026", "H 0.243 3.877 -0.392", "H -3.199 2.368 -1.306", "H -2.542 2.008 2.511", "H 0.504 -2.653 2.808", "H 2.003 -1.743 -0.027", "H 0.613 -3.689 1.646", "H 1.787 -0.181 0.040", "H -0.608 0.580 2.738", "H 0.362 -0.519 -2.730", "H -0.386 0.358 -1.296", "H 1.123 0.721 -2.089", "H 0.870 0.116 2.754", "H 3.106 1.590 -0.642", "H 1.619 2.000 -0.344", "H 0.007 -2.420 -2.208", "H -0.056 -2.452 -3.766"], "intermediate 2": ["O -0.878 -1.921 0.146", "Ti -0.215 -1.059 -1.107", "O 1.884 -1.565 -0.735", "O 0.983 -0.065 -3.068", "O 0.337 0.602 -0.154", "Ti 0.971 1.072 1.739", "O -2.820 1.250 0.110", "O -1.749 -0.316 -1.911", "O 1.072 1.470 3.498", "F 1.868 2.513 1.084", "O -0.373 -0.518 2.334", "O -0.873 2.194 1.648", "O 0.001 -2.676 -2.493", "O 2.287 -0.228 1.550", "H -0.639 -1.122 1.584", "H 2.079 -2.513 -0.666", "H 1.911 0.132 -2.861", "H -3.397 1.925 -0.278", "H 0.529 1.221 4.263", "H -1.611 1.852 1.057", "H 0.324 1.380 -0.735", "H -1.198 -0.214 2.744", "H 0.611 0.777 -3.374", "H -2.482 0.719 -0.654", "H -1.278 2.439 2.495", "H 2.154 -1.155 0.134", "H 0.224 -2.418 -3.404", "H -1.645 0.214 -2.717", "H -0.731 -3.313 -2.555", "H 2.655 -0.678 2.327"], "saddle 3": ["O -2.618 -1.317 -1.017", "Ti -0.980 -0.636 -0.646", "O 0.998 -0.030 -0.875", "O -0.578 -1.489 0.944", "O -1.417 1.007 0.085", "Ti 0.628 2.115 2.198", "O -1.486 1.902 2.579", "O -1.063 0.329 -2.654", "O 1.341 2.683 3.567", "F 0.128 3.635 1.237", "O 0.494 0.068 2.791", "O 2.444 -2.079 -1.964", "O -0.238 -2.288 -1.832", "O 1.946 1.539 0.948", "H -2.850 -2.095 -1.548", "H 1.685 -0.654 -1.204", "H -1.140 -2.202 1.287", "H -1.974 2.736 2.672", "H -0.425 1.048 -2.796", "H 2.985 -2.685 -1.432", "H -1.522 1.792 -0.476", "H 0.027 -0.094 3.626", "H 0.096 -0.563 2.122", "H -1.773 1.509 1.712", "H 2.911 -1.984 -2.810", "H 1.408 0.569 -0.163", "H -0.671 -2.430 -2.689", "H -1.928 0.677 -2.924", "H 0.738 -2.350 -1.989", "H 2.832 1.289 1.252"]}, "notes_on_the_results": {"doubts": ["The highest point of the climb is held point 1, and no saddle, so the barrier is only a rough one."]}, "run_times": ["search by a learned potential (OrbMol-v2) plus a model of solvation (30 atoms): 1,026 s on 32 vCPUs (AMD EPYC).", "convergence of saddles, with the descents to their ends, by B3LYP-D4 in C-PCM water, in PySCF, 11 runs (30 atoms): 923 to 2,819 s each on 16 vCPUs (AMD EPYC, Intel Xeon).", "relaxation of the lowest candidates by B3LYP-D4 in C-PCM water, in PySCF, 10 runs (30 atoms): 239 to 1,078 s each on 16 vCPUs (AMD EPYC).", "search by a learned potential (OrbMol-v2) plus a model of solvation, 6 runs (15 to 30 atoms): 144 to 1,753 s each on 16 vCPUs (AMD EPYC, Intel Xeon).", "vibrations by B3LYP-D4 in C-PCM water, in PySCF, 9 runs (30 atoms): 1,081 to 1,422 s each on 32 vCPUs (AMD EPYC, Intel Xeon).", "def2-TZVPD single points in PySCF, in four functionals in SMD water, and in ωB97M-V also in C-PCM and a vacuum, 20 runs (30 atoms): 919 to 2,073 s each on 8 vCPUs (AMD EPYC, Intel Xeon).", "relaxed scan of a bond by B3LYP-D4 in C-PCM water, in PySCF (30 atoms): 1,479 s on 16 vCPUs (Intel Xeon).", "relaxation of the lowest candidates by B3LYP-D4 in C-PCM water, in PySCF (15 atoms): 377 s on 8 vCPUs (Intel Xeon).", "vibrations by B3LYP-D4 in C-PCM water, in PySCF (15 atoms): 313 s on 16 vCPUs (AMD EPYC).", "relaxation of the lowest candidates by B3LYP-D4 in C-PCM water, in PySCF, 8 runs (2 to 15 atoms): 12 to 165 s each on 4 vCPUs (AMD EPYC, Intel Xeon).", "vibrations by B3LYP-D4 in C-PCM water, in PySCF, 4 runs (2 to 15 atoms): 7 to 311 s each on 4 vCPUs (AMD EPYC).", "search by a learned potential (OrbMol-v2) plus a model of solvation, 3 runs (2 to 9 atoms): 11 to 205 s each on 4 vCPUs (AMD EPYC, Intel Xeon).", "def2-TZVPD single points in PySCF, in four functionals in SMD water, and in ωB97M-V also in C-PCM and a vacuum, 5 runs (2 to 15 atoms): 11 to 500 s each on 4 vCPUs (AMD EPYC)."]}